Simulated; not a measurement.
{"formula": "NiCu2Zn9", "space_group": "P-1", "property": "electric field gradients and quadrupole couplings", "method": {"name": "r²SCAN", "program": "dft", "known_error": "In our tests on 74 crystals, 83 quadrupole couplings of various elements lay typically 10% from the measured ones, and within 25% four times in five, though small ones can be far off."}, "notes": ["The gradients are for atoms at rest. Vzz is the tensor's principal value of largest size. A coupling is the size of eQVzz/h, for the isotope's tabulated quadrupole moment Q (Stone, IAEA, INDC(NDS)-0833, 2021). A site's number counts its element's sites in the structure's order."], "caution": "Some of these results are doubtful; see the notes after them.", "structure": {"cell": {"a": 4.593, "b": 4.577, "c": 7.806, "alpha": 73.77, "beta": 94.83, "gamma": 99.27}, "sites": [["Ni", "1a", 0, 0, 0], ["Cu", "2i", 0.2518, 0.9161, 0.5838], ["Zn", "1h", 0.5, 0.5, 0.5], ["Zn", "2i", -0.0011, 0.6735, 0.3322], ["Zn", "2i", 0.2454, 0.2381, 0.2532], ["Zn", "2i", 0.2415, 0.5823, 0.9171], ["Zn", "2i", 0.4952, 0.1598, 0.8369]], "relaxed_in": "r²SCAN", "starting_structure": "a calculated one from the Alexandria database"}, "values": {"sites": {"Ni": {"Vzz_1e21_V_per_m2": null}, "Cu": {"Vzz_1e21_V_per_m2": -0.99, "asymmetry": 0.63, "Vzz_axis": "at 84° to its shortest bond (to Zn)", "isotope": "63Cu", "quadrupole_coupling_size_MHz": 5.26, "highest_NQR_line_MHz": 2.8}, "Zn1": {"Vzz_1e21_V_per_m2": -1.9, "asymmetry": 0.5, "isotope": "67Zn", "quadrupole_coupling_size_MHz": 5.6, "highest_NQR_line_MHz": 1.61}, "Zn2": {"Vzz_1e21_V_per_m2": 1.44, "asymmetry": 0.51, "isotope": "67Zn", "quadrupole_coupling_size_MHz": 4.25, "highest_NQR_line_MHz": 1.22}, "Zn3": {"Vzz_1e21_V_per_m2": -1.68, "asymmetry": 0.76, "isotope": "67Zn", "quadrupole_coupling_size_MHz": 4.94, "highest_NQR_line_MHz": 1.36}, "Zn4": {"Vzz_1e21_V_per_m2": -2.37, "asymmetry": 0.59, "isotope": "67Zn", "quadrupole_coupling_size_MHz": 6.99, "highest_NQR_line_MHz": 1.98}, "Zn5": {"Vzz_1e21_V_per_m2": -2.01, "asymmetry": 0.82, "isotope": "67Zn", "quadrupole_coupling_size_MHz": 5.94, "highest_NQR_line_MHz": 1.62}}}, "ground_state": {"method": "r²SCAN", "program": "dft", "energy_above_hull_meV_per_atom": 62, "magnetic_order": "none"}, "notes_on_the_results": {"notes": ["In 10²¹ V/m², Vzz comes out as −0.29 (asymmetry 0.56) at Ni. That isn't given as a value, since it changes much with the k-points.", "At Cu, a coarser mesh of k-points changes the gradient by 11%.", "By Löwdin's projections, Cu's d orbitals hold 9.82 electrons, and dxy + dx²−y² − (dxz + dyz)/2 − dz² is 0.00, with z along the axis of Vzz. These counts move charge from anions to cations, so they compare only between sites with like neighbours, and to about 0.03 electron. A positive imbalance makes Vzz more positive, but uneven p orbitals, which aren't counted, often outweigh it.", "At Zn1, Zn2, Zn3, Zn4 and Zn5, a coarser mesh of k-points may change the gradient by up to a quarter, or by 0.04 × 10²¹ V/m² where it is small.", "Where the asymmetry is near 1, Vzz's sign and axis say little.", "The remaining notes are on the crystal's structure and ground state.", "The crystal's relaxation moved far from the starting structure."]}, "run_times": {"this_property": ["r²SCAN single point with electric field gradients, 2 runs (12 atoms): 51 s (1,344 k-points) and 54 s (616 k-points) on 16 vCPUs.", "r²SCAN single point (12 atoms, 616 k-points): 45 s on 16 vCPUs (AMD EPYC).", "Together these used 40 vCPU-minutes."]}}